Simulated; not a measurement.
{"formula": "Nd2O2Te", "space_group": "I4/mmm", "property": "infrared spectrum", "method": {"name": "r²SCAN, from the harmonic vibrations at Γ and the Born charges", "program": "our DFT code", "known_error": "In our tests of r²SCAN on 200 measured infrared and Raman lines of 41 crystals, half of the frequencies were within 1.6% and nine in ten within 7%, soft ones worst, but no intensity was compared with a measurement; none of those tests used our PAW files with 4f in the core."}, "notes": ["By symmetry, the optical modes are A1g + B1g + 2Eg, seen in Raman spectra alone; and 2A2u + 2Eu, seen in infrared spectra alone.", "Only a few kinds of bond are examined in naming a mode's motion, so it may also stretch others.", "The lines are at their harmonic, transverse frequencies. Stability away from Γ wasn't calculated. Intensities are areas, averaged over directions and for a mole of the formula as it's written. A relative one has the largest as 100, and is null where symmetry forbids the line. Brackets give the direction of the field that is absorbed. Only the main shares of the kinetic energy are given.", "The values leave out spin–orbit coupling.", "The remaining notes are on the crystal's structure and ground state.", "Nd is calculated as trivalent, with its 4f electrons held in the core, so their moment and levels are left out. Its PAW file is pslibrary's, regenerated with an added f projector that was set by agreement with VASP.", "The gap in r²SCAN is typically 20 to 30% too narrow, by our tests.", "With spin–orbit coupling a gap in r²SCAN is usually too narrow, so it needn't be nearer the real one than the gap without.", "The ground state's values with spin–orbit coupling are our DFT code's without it, plus the changes that VASP finds in r²SCAN, since our DFT code can't add it with our PAW files that hold 4f electrons in the core."], "caution": "The crystal's structure or ground state is in some doubt; see the notes after the results.", "values": {"infrared_active_lines": 4, "strongest_line_cm-1": 348, "its_intensity_km_per_mol": 2724, "total_intensity_km_per_mol": 4214, "highest_polar_longitudinal_frequency_cm-1": 537, "lines": [{"frequency_cm-1": 69, "symmetry": "Eu (⊥ c)", "relative_intensity": 8, "raman_active": false, "kinetic_energy": "Te 71%, Nd 27%"}, {"frequency_cm-1": 99, "symmetry": "A2u (∥ c)", "relative_intensity": 4, "raman_active": false, "kinetic_energy": "Te 70%, Nd 29%"}, {"frequency_cm-1": 123, "symmetry": "Eg", "relative_intensity": null, "raman_active": true, "kinetic_energy": "Nd 99%"}, {"frequency_cm-1": 195, "symmetry": "A1g", "relative_intensity": null, "raman_active": true, "kinetic_energy": "Nd 100%"}, {"frequency_cm-1": 348, "symmetry": "Eu (⊥ c)", "relative_intensity": 100, "raman_active": false, "kinetic_energy": "O 91%", "motion": "stretches Nd–O"}, {"frequency_cm-1": 349, "symmetry": "B1g", "relative_intensity": null, "raman_active": true, "kinetic_energy": "O 100%", "motion": "stretches Nd–O"}, {"frequency_cm-1": 431, "symmetry": "A2u (∥ c)", "relative_intensity": 42, "raman_active": false, "kinetic_energy": "O 93%", "motion": "stretches Nd–O"}, {"frequency_cm-1": 479, "symmetry": "Eg", "relative_intensity": null, "raman_active": true, "kinetic_energy": "O 99%", "motion": "stretches Nd–O"}]}, "structure": {"cell": {"a": 4.061, "c": 12.943}, "sites": [["Nd", "4e", 0, 0, 0.34], ["O", "4d", 0, 0.5, 0.25], ["Te", "2a", 0, 0, 0]], "relaxed_in": "r²SCAN", "starting_structure": "a measured one from the Crystallography Open Database"}, "ground_state": {"method": "r²SCAN", "program": "our DFT code", "energy_above_hull_meV_per_atom": 0, "magnetic_order_without_4f_moments": "none"}, "notes_on_the_results": {"notes": ["The Born charges, as means over directions and each element's atoms, are 4.27 for Nd, −3.01 for O and −2.51 for Te.", "The remaining notes are on the crystal's structure and ground state.", "The ground state's band edges weren't searched for again with spin–orbit coupling, so its gap with that may be too wide."]}, "run_times": {"this_property": ["Our DFT code, r²SCAN DFPT Γ-point phonons, permittivity and Born charges with their ground state (5 atoms, 147 k-points, 256-point k-mesh for the field's response in a reduced basis, 1,872-point k-mesh for the sum of the electric susceptibility): 3.5 min on 4 vCPUs (AMD EPYC)."]}}